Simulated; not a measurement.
{"property": "core-level binding energies and their shifts (XPS)", "surface": "bare AlN(10-10)", "species": "CF2 (difluorocarbene), after a reaction on the surface. It is split into CF (bonded to the surface's Al and N) and F (bonded to the surface's Al). Within the adsorbate 1 C–F bond opened. Within the slab 1 Al–N bond opened and 1 Al–N bond formed.", "structure_from": "r²SCAN+rVV10 in our DFT code relaxed it, after a search with a learned potential. That search was for the whole adsorbate and met this product on the way, so other products may lie lower, and the barrier to it wasn't calculated. In that functional it lies at -5.14 eV from the clean slab and the free adsorbate.", "series": ["Core levels of the products of the adsorption of CF2 on the bare nonpolar faces of hexagonal semiconductors, changing the compound", "Core levels of the products of the adsorption of CF2 on AlN(10-10), changing how the surface is ended"], "slab": "The slab was cut from the bulk crystal, with 4 bilayers and a bare, relaxed back. The lowest 2 are held. Here its cell has 48 Al, 48 N, C and 2 F in all, on 0.93 nm², which makes 1.08 of the added species per nm².", "definition": "A binding energy is the energy that takes one electron out of that atom's core shell, with the other electrons relaxed and the nuclei held, as in the main line of an X-ray photoelectron spectrum (XPS). It counts from the clean face's vacuum level, with the substrate's own lines held where they are on the clean face, as spectra are aligned in practice. A measured spectrum counts from the sample's Fermi level, and so lies several eV lower, so it's the distances between the lines here, the substrate's included, that compare with one. A shift is this line less the other, so that a positive one is a higher binding energy. Its initial-state part is the change in the depth of the shell's Kohn–Sham level without a hole, and its final-state part is the rest, which is negative where the hole is better screened. Satellites, multiplets and vibrations are left out.", "method": "Plane-wave PAW DFT in VASP 6.6.1, in r²SCAN, HSE06 and PBEsol, all on that one structure, with a cutoff of 450 eV, real-space projectors, Gaussian smearing of 0.05 eV, the Γ point, and the Coulomb kernel cut off across the vacuum. The PAW files are Al_GW, N_GW, C and F. Each energy is the difference of two self-consistent total energies, with and without the hole (ΔSCF). The hole is spherical and has no spin, and the rest of the core is frozen. The runs have no spin. The electron leaves the slab. Our own classical correction turns the thin slab, with a hole in every cell, into a thick solid with one hole. It treats the hole as a charge in a layered dielectric (after Komsa and Pasquarello, Phys. Rev. Lett. 110, 095505, 2013), whose permittivity is the slab's own answer to a field in r²SCAN. With a hole the bands' fillings are held, with few or no empty bands, so VASP's warnings of too few bands and of their order are expected. The energy is minimised until a step gains under 3 meV, or for at most 16 steps (twice, if those still gain over 30), in PBEsol from the ground state's orbitals, and then in each other functional from the last one's. That aims at the state which grows out of the ground state, though where the hole pulls an empty level down, electrons can drift into it. Charges are Bader's, from critic2, and count the hole's own. They're only a rough guide to a shift, since a hole makes its atom's basin swell, and the border between two atoms of one element moves easily. So a species' gain of Bader electrons overstates what the hole draws from the slab, most of all where its atom is bonded to the surface. A bond here is a distance within about 0.4 Å of the sum of two covalent radii.", "scale": "The calculation gives only differences, so each functional is made to match one measured line of each element, which no shift depends on: F 1s at 694.31 eV in HF gas (as given by Beach, 1985); C 1s at 290.84 eV in CH4 gas (as given by Wang and Chong, 2025); Al 2p3/2 at 72.7 eV from the Fermi level in aluminium (as given by Preobrajenski et al., 2021), with HSE06 made to match r²SCAN on AlCl3 gas instead; N 1s at 405.52 eV in NH3 gas (as given by Jana and Herbert, 2023). ", "known_errors": "Our lab check was on OH, water and small molecules on oxides, half of them on TiO₂. r²SCAN missed 14 measured shifts between two lines of one element in one sample by 0.30 eV on average, or 11% of their mean size (HSE06 by 0.31 eV and PBEsol by 0.29 eV), and by 1.1 at most, and had the right sign in 14 of the 14 of 0.2 eV or more. It missed 4 distances between lines of unlike elements by 0.34 eV on average, or 0.16% (HSE06 by 0.26 eV and PBEsol by 0.53 eV), and by 0.5 at most. That met our own marks. It had no case like this one, with such a species on this sort of substrate, so these values' errors may be larger. The scale of Al is set in a metallic crystal, and carries over to other materials less well. On such scales r²SCAN's binding energies of gases were off from measurements by -0.1 to +0.1 eV for Sn, -1.2 to -0.3 eV for Ti, -1.1 to -0.3 eV for Cr, +0.3 to +0.4 eV for Fe and +0.2 to +0.9 eV for Co (at most 0.3%), and no other element was tested. A distance between such a line and another element's has that error too, and shifts between like compounds should be surer. On the molecules by which we chose the PAW files, r²SCAN's shifts differed on average from those of all-electron PySCF, whose whole core relaxes, by 0.03 eV for F (3%; 8 molecules; 0.01 eV in the final-state part alone), 0.05 eV for C (1%; 10 molecules; 0.03 eV in the final-state part alone), 0.15 eV for Al (6%; 6 molecules; 0.09 eV in the final-state part alone) and 0.04 eV for N (1%; 8 molecules; 0.02 eV in the final-state part alone). In tests on a few insulators and semiconductors, a line moved by 0.03 eV on average and 0.16 at most with the holes twice as far apart, at the same coverage (21 holes, in PBEsol); by 0.03 eV on average and 0.10 at most with a thicker slab (9 holes, in PBEsol); by 0.01 eV on average and 0.08 at most with a finer k-mesh (15 holes, in PBEsol); by 0.03 eV on average and 0.13 at most with a cutoff of 600 eV and exact projectors (9 holes, in r²SCAN). Between our thin slabs of one compound, the distance of the substrate's own lines from each other varies by up to about 0.4 eV (0.7 in SrTiO₃). No shift of a surface species from a free molecule was checked against measurements, and such a one also has the error of the face's vacuum level. The lines are for this coverage, and include the field of the species in the other cells. In three PBEsol tests outside metals, a quarter of the coverage moved a line by 0.14 to 0.37 eV, or 14 to 27% of the species' change to the vacuum level. A line also depends on its structure: bonds 0.02 Å shorter moved one molecule's Hf 4f by 0.22 eV.", "substrate": {"about": "Its own lines are of a hole on one atom near the clean slab's middle, which is only 4 Å under its outermost atoms, moved by their initial-state shifts to the mean of that element's atoms there.", "binding_energy_eV": {"Al 2p3/2": {"r²SCAN": 77.53, "HSE06": 77.4, "PBEsol": 77.48}, "N 1s": {"r²SCAN": 401.11, "HSE06": 401.12, "PBEsol": 401.35}}, "electronic_permittivity_in_the_slab's_middle_in_r²SCAN": 4.3, "change_of_the_vacuum_level_from_the_clean_face's_in_r²SCAN_eV": 0.79}, "lines": [{"line": "F 1s", "atom": "F1", "which_is": "F, bonded to Al of the surface", "atoms_like_it_with_itself": 1, "bond_lengths_ang": {"surface Al": [1.66]}, "height_over_the_clean_face's_outermost_heavy_atom_ang": 1.7, "binding_energy_eV": {"r²SCAN": 689.13, "HSE06": 689.0, "PBEsol": 689.17}, "shifts": [{"from": "free CF2's F bonded to C", "eV": {"r²SCAN": -6.36, "HSE06": -6.46, "PBEsol": -6.36}, "initial-state_part_in_r²SCAN_eV": -4.68, "final-state_part_in_r²SCAN_eV": -1.68}], "in_r²SCAN": {"bader_charge_without_and_with_the_hole_e": [-0.87, -0.01], "species'_gain_of_bader_electrons_with_the_hole": 0.11, "correction_for_the_hole's_images_already_included_eV": 3.56}}, {"line": "C 1s", "atom": "C2", "which_is": "C in CF, bonded to F, and to N and Al of the surface", "atoms_like_it_with_itself": 1, "bond_lengths_ang": {"F": [1.37], "surface N": [1.28], "surface Al": [2.02]}, "height_over_the_clean_face's_outermost_heavy_atom_ang": 0.9, "rerun": "So r²SCAN and HSE06 were run again from r²SCAN's own ground state, which stops sooner, with less of that transfer, and those are the values here. Where a transfer is real, the first value may be the better one. PBEsol's correction for the images takes the new dipole too. At first r²SCAN gave 291.58 eV.", "doubt": "Its energy was slow to settle, probably as electrons drifted into a level that the hole pulls down. So every functional's value may include some or all of that transfer, and a measured line may be split, or lie higher. ", "binding_energy_eV": {"r²SCAN": 291.89, "HSE06": 292.18, "PBEsol": 291.86}, "shifts": [{"from": "free CF2's C bonded to 2 F", "eV": {"r²SCAN": -6.31, "HSE06": -6.38, "PBEsol": -6.26}, "initial-state_part_in_r²SCAN_eV": -2.34, "final-state_part_in_r²SCAN_eV": -3.97}], "in_r²SCAN": {"bader_charge_without_and_with_the_hole_e": [0.85, 0.02], "species'_gain_of_bader_electrons_with_the_hole": 1.44, "correction_for_the_hole's_images_already_included_eV": 3.25}}, {"line": "F 1s", "atom": "F3", "which_is": "F in CF, bonded to C", "atoms_like_it_with_itself": 1, "bond_lengths_ang": {"C": [1.37]}, "height_over_the_clean_face's_outermost_heavy_atom_ang": 1.9, "binding_energy_eV": {"r²SCAN": 690.96, "HSE06": 690.92, "PBEsol": 691.02}, "shifts": [{"from": "free CF2's F bonded to C", "eV": {"r²SCAN": -4.53, "HSE06": -4.55, "PBEsol": -4.5}, "initial-state_part_in_r²SCAN_eV": -1.97, "final-state_part_in_r²SCAN_eV": -2.56}], "in_r²SCAN": {"bader_charge_without_and_with_the_hole_e": [-0.67, 0.03], "species'_gain_of_bader_electrons_with_the_hole": 0.42, "correction_for_the_hole's_images_already_included_eV": 3.5}}, {"line": "Al 2p3/2", "atom": "Al4", "which_is": "surface Al bonded to 3 N, and to F of the species", "atoms_like_it_with_itself": 1, "bond_lengths_ang": {"N": [1.92, 1.93, 1.93], "species F": [1.66]}, "height_over_the_clean_face's_outermost_heavy_atom_ang": 0.1, "binding_energy_eV": {"r²SCAN": 78.4, "HSE06": 78.32, "PBEsol": 78.3}, "shifts": [{"from": "the substrate's own line", "eV": {"r²SCAN": 0.87, "HSE06": 0.92, "PBEsol": 0.82}, "initial-state_part_in_r²SCAN_eV": 0.38, "final-state_part_in_r²SCAN_eV": 0.49}], "in_r²SCAN": {"bader_charge_without_and_with_the_hole_e": [2.44, 2.77], "correction_for_the_hole's_images_already_included_eV": 3.28}}, {"line": "N 1s", "atom": "N5", "which_is": "surface N bonded to 2 Al, and to C of the species", "atoms_like_it_with_itself": 1, "bond_lengths_ang": {"Al": [1.91, 1.92], "species C": [1.28]}, "height_over_the_clean_face's_outermost_heavy_atom_ang": 0.1, "binding_energy_eV": {"r²SCAN": 402.61, "HSE06": 402.64, "PBEsol": 402.78}, "shifts": [{"from": "the substrate's own line", "eV": {"r²SCAN": 1.5, "HSE06": 1.52, "PBEsol": 1.43}, "initial-state_part_in_r²SCAN_eV": 1.01, "final-state_part_in_r²SCAN_eV": 0.49}], "in_r²SCAN": {"bader_charge_without_and_with_the_hole_e": [-1.83, -1.47], "correction_for_the_hole's_images_already_included_eV": 3.31}}, {"line": "Al 2p3/2", "atom": "Al6", "which_is": "surface Al bonded to 3 N, and to C of the species", "atoms_like_it_with_itself": 1, "bond_lengths_ang": {"N": [1.85, 1.88, 1.95], "species C": [2.02]}, "height_over_the_clean_face's_outermost_heavy_atom_ang": 0.1, "binding_energy_eV": {"r²SCAN": 78.42, "HSE06": 78.38, "PBEsol": 78.31}, "shifts": [{"from": "the substrate's own line", "eV": {"r²SCAN": 0.89, "HSE06": 0.97, "PBEsol": 0.83}, "initial-state_part_in_r²SCAN_eV": 0.78, "final-state_part_in_r²SCAN_eV": 0.11}], "in_r²SCAN": {"bader_charge_without_and_with_the_hole_e": [2.36, 2.52], "correction_for_the_hole's_images_already_included_eV": 3.22}}, {"line": "N 1s", "atom": "N7", "which_is": "surface N bonded to 4 Al", "atoms_like_it_with_itself": 1, "bond_lengths_ang": {"Al": [1.87, 1.88, 1.92, 1.95]}, "height_over_the_clean_face's_outermost_heavy_atom_ang": -0.1, "binding_energy_eV": {"r²SCAN": 401.05, "HSE06": 401.08, "PBEsol": 401.3}, "shifts": [{"from": "the substrate's own line", "eV": {"r²SCAN": -0.05, "HSE06": -0.04, "PBEsol": -0.05}, "initial-state_part_in_r²SCAN_eV": -0.2, "final-state_part_in_r²SCAN_eV": 0.15}], "in_r²SCAN": {"bader_charge_without_and_with_the_hole_e": [-2.39, -1.75], "correction_for_the_hole's_images_already_included_eV": 3.23}}], "agreement_of_the_functionals": {"shifts_whose_sign_they_agree_on": 6, "shifts_whose_sign_they_disagree_on": 0, "other_shifts_within_0.1_eV_of_zero_in_one_or_more": 1, "their_mean_span": "0.09 eV, or 3% of the shifts' mean size"}, "clean_face's_top_atoms'_binding_energies_in_r²SCAN_eV": ["N bonded to 3 Al, 0.0 Å deep: 400.17", "Al bonded to 3 N, 0.2 Å deep: 78.31", "Al bonded to 4 N, 0.8 Å deep: 77.14", "N bonded to 4 Al, 0.8 Å deep: 401.69"], "structure": {"about": "In Å, with z along the outward normal. The atoms with lines are numbered, and the rest of the species and the slab's nearest atoms follow.", "cell_ang": [[10.556, 0.0, 0.0], [-4.685, 8.773, 0.0], [0.0, 0.0, 21.0]], "atoms": ["F1 0.00 0.00 0.00", "C2 1.62 -3.40 -0.78", "F3 0.75 -3.68 0.23", "Al4 -0.24 0.44 -1.59", "N5 1.29 -2.47 -1.58", "Al6 2.65 -4.91 -1.65", "N7 -1.14 2.13 -1.77", "N 3.96 -4.00 -2.60", "Al 0.21 3.13 -2.61", "Al -2.73 1.57 -2.58", "N 1.12 -5.50 -2.57", "Al 2.42 -1.23 -2.50", "Al -0.40 -2.65 -2.47", "N -1.21 -0.95 -2.52", "N 1.45 0.42 -2.52", "N -1.40 -3.96 -1.73", "N -2.39 1.14 -4.39", "N 0.37 2.60 -4.40", "N 4.04 -1.06 -1.71", "N -0.03 -3.19 -4.30", "Al 2.56 1.74 -1.88", "Al -0.58 -5.51 -1.91", "Al -2.91 -1.15 -1.88", "N 1.77 3.30 -1.72", "N 2.67 -1.76 -4.33", "N -3.76 0.38 -1.70", "Al -1.48 -0.50 -4.37", "Al 1.23 0.93 -4.37", "Al 3.57 -3.43 -4.37", "Al 4.88 -2.60 -1.92", "Al 0.86 -4.87 -4.34"]}, "run_times": ["the ground state of a slab in VASP, in PBEsol and then r²SCAN and then HSE06, with its answer to a field (99 atoms): 910 s on 16 vCPUs (Intel Xeon).", "a core hole of a slab in VASP, in PBEsol and then r²SCAN and then HSE06, 7 runs (99 atoms): 283 to 608 s each on 16 vCPUs (AMD EPYC).", "a core hole of a slab in VASP, in r²SCAN and then HSE06 (99 atoms): 563 s on 16 vCPUs (AMD EPYC)."]}